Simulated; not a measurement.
{"formula": "TlGaSe2", "space_group": "I4/mcm", "property": "electric field gradients and quadrupole couplings", "method": {"name": "r²SCAN+rVV10", "program": "dft", "known_error": "In our tests on 74 crystals, 83 quadrupole couplings of various elements lay typically 10% from the measured ones, and within 25% four times in five, though small ones can be far off."}, "notes": ["The gradients are for atoms at rest. Vzz is the tensor's principal value of largest size. A coupling is the size of eQVzz/h, for the isotope's tabulated quadrupole moment Q (Stone, IAEA, INDC(NDS)-0833, 2021).", "Spin–orbit coupling is left out, which can move the gradients at and beside Tl. In our tests it moved some heavy elements' by next to nothing, and Bi's in Bi₂Se₃ by over half.", "We haven't compared a gradient at Tl with measurement, so the known error doesn't cover it.", "The remaining notes are on the crystal's structure and ground state.", "The measured crystal that matches it was made under high pressure, and may be only metastable at normal pressure.", "Without spin–orbit coupling, a narrow gap in r²SCAN+rVV10 of a compound of Sb, Te, Hg or Tl can be too wide as well as too narrow.", "With spin–orbit coupling a gap in r²SCAN+rVV10 is usually too narrow, so it needn't be nearer the real one than the gap without."], "structure": {"cell": {"a": 8.025, "c": 6.42}, "sites": [["Tl", "4a", 0, 0, 0.25], ["Ga", "4b", 0, 0.5, 0.25], ["Se", "8h", 0.1613, 0.6613, 0]], "relaxed_in": "r²SCAN+rVV10", "starting_structure": "a measured one from the Crystallography Open Database"}, "values": {"sites": {"Tl": {"Vzz_1e21_V_per_m2": 1.17, "asymmetry": 0.0}, "Ga": {"Vzz_1e21_V_per_m2": -1.91, "asymmetry": 0.0, "Vzz_axis": "along c", "isotope": "69Ga", "quadrupole_coupling_size_MHz": 7.91, "highest_NQR_line_MHz": 3.96}, "Se": {"Vzz_1e21_V_per_m2": -17.2, "asymmetry": 0.79}}}, "ground_state": {"method": "r²SCAN+rVV10", "program": "dft", "energy_above_hull_meV_per_atom": 0, "magnetic_order": "none"}, "notes_on_the_results": {"notes": ["By Löwdin's projections, Ga's p orbital along the axis of Vzz holds 0.55 electrons, and the two across it 0.57 each on average. These counts move charge from anions to cations, so they compare only between sites with like neighbours, and to about 0.03 electron. In our tests an imbalance of under 0.2 electron followed the gradient poorly."]}, "run_times": {"this_property": ["r²SCAN+rVV10 single point with electric field gradients (8 atoms, 192 k-points): 14 s on 4 vCPUs (AMD EPYC).", "r²SCAN+rVV10 single point (8 atoms, 192 k-points): 16 s on 4 vCPUs (AMD EPYC).", "Together these used 2.0 vCPU-minutes."]}}